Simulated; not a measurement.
{"formula": "LaZrNbN3", "space_group": "P2_1/m", "property": "relaxed structure and formation energy", "method": {"name": "r²SCAN", "program": "dft", "known_error": "On compounds other than oxides and halides in our tests, it missed measured formation enthalpies by 0.06 eV per atom and volumes by 1.6% on average. Its competing phases and elements may have used any of our builds. Put on one zero, their energies agreed within 0.13 meV per atom in nine of ten, but about one magnetic run in fifty ended in another state."}, "notes": ["A learned potential took the relaxation's first steps, and DFT finished it. No distortion of lower symmetry was looked for, except any that an order of spins or orbitals brings, so the crystal may be unstable against one.", "The hull is built from a list of measured and predicted phases of these elements, in the same method. Most of those were relaxed by a learned potential and then loosely by DFT, which in a few left the potential's cell as it was.", "In our tests the cohesive energies of 22 transition metals missed by 0.4 eV per atom on average, and a compound carries its elements' errors in proportion.", "The states at the Fermi level are averaged over about 0.1 eV.", "A label such as N1 counts that element's sites, in the structure's order.", "Our list of phases has no other structure of this formula, so none was compared."], "values": {"formation_energy_eV_per_atom": -1.611, "energy_above_hull_meV_per_atom": 18, "cohesive_energy_eV_per_atom": 6.68, "band_gap_eV": 0.0, "states_at_fermi_level_per_eV_per_atom": 0.32, "unenhanced_sommerfeld_coefficient_mJ_per_K2_per_mol_of_atoms": 0.75, "density_g_per_cm3": 7.53, "volume_Å3_per_atom": 13.41, "magnetic_order": "none", "dimensions_of_bonding": 3, "is_polar": false, "nearest_neighbours_Å": {"Nb–N": 2.15, "Zr–N": 2.28, "La–N": 2.49}, "neighbours": {"La": "7 N at 2.49 to 2.64 Å, 4 La (2 at 3.33 and 2 at 3.72 Å), 5 Nb (2 at 3.34 and 3 at 3.40 Å) and 4 Zr (2 at 3.42, 1 at 3.61 and 1 at 3.62 Å)", "Zr": "6 N (1 at 2.28, 3 at 2.29 and 2 at 2.33 Å), 2 Nb at 3.11 Å, 6 Zr (2 at 3.33, 2 at 3.43 and 2 at 3.45 Å) and 4 La (2 at 3.42, 1 at 3.61 and 1 at 3.62 Å) [ZrN₆ trigonal prism]", "Nb": "5 N at 2.15 to 2.24 Å, 4 Nb (2 at 2.95 and 2 at 3.33 Å), 2 Zr at 3.11 Å and 5 La (2 at 3.34 and 3 at 3.40 Å)", "N1": "1 Nb at 2.24 Å, 3 Zr (1 at 2.29 and 2 at 2.33 Å) and 2 La at 2.60 Å", "N2": "1 Nb at 2.21 Å, 3 Zr (1 at 2.28 and 2 at 2.29 Å) and 2 La at 2.63 Å", "N3": "3 Nb (2 at 2.15 and 1 at 2.17 Å) and 3 La (1 at 2.49 and 2 at 2.64 Å)"}, "lowest_mixture_of_other_formulas": [{"formula": "La3Nb2N6", "space_group": "I4/mmm", "share_of_atoms": 0.458, "formation_energy_eV_per_atom": -1.561, "structure_is_from": "the Materials Project"}, {"formula": "ZrN", "space_group": "P6_3/mmc", "share_of_atoms": 0.25, "formation_energy_eV_per_atom": -1.953, "structure_is_from": "our own calculations"}, {"formula": "LaZrN2", "space_group": "R-3m", "share_of_atoms": 0.167, "formation_energy_eV_per_atom": -1.759, "structure_is_from": "Alexandria"}, {"formula": "Nb2N", "space_group": "P-31m", "share_of_atoms": 0.125, "formation_energy_eV_per_atom": -1.052, "structure_is_from": "the Materials Project"}], "energy_above_that_mixture_meV_per_atom": 18}, "structure": {"cell": {"a": 5.788, "b": 3.328, "c": 8.59, "beta": 103.38}, "sites": [["La", "2e", 0.1444, 0.25, 0.1915], ["Zr", "2e", 0.732, 0.25, 0.4504], ["Nb", "2e", 0.3798, 0.25, 0.8637], ["N", "2e", 0.0665, 0.25, 0.6536], ["N", "2e", 0.5334, 0.25, 0.6505], ["N", "2e", 0.7363, 0.25, 0.0152]], "relaxed_in": "r²SCAN", "before_relaxation": {"source": "a calculated one from the Alexandria database", "space_group": "P2_1/m", "cell": {"a": 5.807, "b": 3.345, "c": 8.628, "beta": 103.17}, "sites": [["La", "2e", 0.1437, 0.25, 0.1913], ["Zr", "2e", 0.7326, 0.25, 0.4519], ["Nb", "2e", 0.379, 0.25, 0.8639], ["N", "2e", 0.0659, 0.25, 0.6552], ["N", "2e", 0.5345, 0.25, 0.6523], ["N", "2e", 0.7386, 0.25, 0.0148]]}}, "notes_on_the_results": {"notes": ["Through its 7 N, La shares faces with 2 La, edges with 2 La, 4 Zr and 5 Nb, and corners with 4 Zr and 3 Nb. Through its 6 N, Zr shares edges with 4 La, 6 Zr and 2 Nb, and corners with 4 La and 2 Nb. Through its 5 N, Nb shares edges with 5 La, 2 Zr and 2 Nb, and corners with 3 La, 2 Zr and 2 Nb (Nb–N–Nb 101°).", "The formation energy is relative to double hcp La, ω-Zr (lower in r²SCAN than its usual form), bcc Nb and N₂ molecules.", "The ZrN in the mixture lies 16 meV per atom below a measured form, which is in space group Fm-3m (COD 1538058).", "No lower state came from starting with parallel or opposed spins."]}, "run_times": {"relaxation_and_ground_state": ["The learned potential PET-MAD, first guess at the structure, which DFT may not use (12 atoms): 15 s on 4 vCPUs (Intel Xeon).", "r²SCAN single point, 4 runs (12 atoms): from 13 s (192 k-points, light settings) to 17 s (60 k-points, spin-polarised) on 4 vCPUs (AMD EPYC), summing to 57 s.", "r²SCAN single point, 9 runs: from 10 s (12 atoms, 192 k-points, spin-polarised, light settings) to 27 s (24 atoms, 108 k-points, spin-polarised, light settings) on 16 vCPUs (AMD EPYC), summing to 2.1 min.", "r²SCAN relaxation (12 atoms, 252 k-points, 7 steps): 14 s on 16 vCPUs (AMD EPYC).", "r²SCAN single point with band energies (12 atoms, 294 k-points, bands at 382 k-points): 15 s on 16 vCPUs (AMD EPYC).", "Together these used 47 vCPU-minutes."]}}